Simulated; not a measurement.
{"title": "On fluorinated monoclinic ZrO₂(-111), with 18.0 F per nm², AlCl₂(CH₃) hands one Cl to one Zr atom, and leaves with one of the surface's halogen atoms", "sort": "barrier of a ligand exchange", "process": "A model of a step in thermal atomic layer etching. Materials and reagents are varied systematically, so this pair needn't be a known or workable etch.", "equation": "F* + AlCl₂(CH₃) → Cl* + AlFCl(CH₃)", "notation": "A star marks what is bound to the surface. Each gas is the one written molecule, though some would condense or form dimers, as those of Al and Ga do strongly.", "surface": "fluorinated monoclinic ZrO₂(-111), with 18.0 F per nm². The reacting atom is one of the top Zr atoms, chosen for its bonds to F. It starts with 5 F and 3 O as neighbours, of which 1 F is terminal. Only paths that hand the ligand to that atom were searched.", "series": [{"series": "On fluorides and fluorinated surfaces, AlCl₂(CH₃) hands one Cl to a metal atom, and leaves with one of the surface's halogen atoms", "what_changes": "the surface", "here": "fluorinated monoclinic ZrO₂(-111), with 18.0 F per nm²"}, {"series": "On fluorinated monoclinic ZrO₂(-111), with 18.0 F per nm², a reagent hands one Cl to one Zr atom, and leaves with one of the surface's halogen atoms", "what_changes": "the reagent", "here": "AlCl₂(CH₃)"}, {"series": "On fluorinated monoclinic ZrO₂(-111), with 18.0 F per nm², a compound of Al hands one Cl to one Zr atom, and leaves with one of the surface's halogen atoms", "what_changes": "the ligands that stay", "here": "AlCl₂(CH₃)"}], "method": {"slab": "The slab was cut from the bulk crystal, with 3 trilayers, of which the lowest is held. Some of the top layer's O were each exchanged for two F, at places that were sought with the learned potential PET-MAD and ranked in r²SCAN+rVV10. That layer is an oxyfluoride, with about a quarter of the F below the surface. Its back has the same ending, which is held too. For this record DFT relaxed all but the 48 held atoms of the slab's 132 (Zr₃₆O₄₈F₄₈), in a periodic cell of 11.97 by 12.18 Å at 114° (1.33 nm²) that is 27.5 Å high.", "dft": "Plane-wave PAW DFT, with a cutoff of 570 eV (around which the plane waves fade out), the Γ point alone, Gaussian smearing of 0.02 eV and a dipole correction. Each gas is one molecule in a box, at the same cutoff. Structures were converged on r²SCAN+rVV10's own forces, to 0.03 eV/Å unless a doubt says otherwise, by our optimiser, in which a learned potential only chooses the next point. Each energy is then a single point with a search for lower electronic states, magnetic ones included. The values in HSE06-D3(BJ), rev-vdW-DF2, RPBE and ωB97M-V are such single points on r²SCAN+rVV10's structures, and not those methods' own minima or saddles. RPBE has no dispersion term, so can put a state that dispersion binds, as it does a large adsorbed molecule, far too high.", "search": "Paths were searched with the potential PET-MAD (PET-MAD-S 1.6, learned from r²SCAN without spin), with D3(BJ) added. From 30 choices of reacting atoms it relaxed 212 poses with the bonds half made, tried to climb from 40 of them to saddles, and drove the bonds from 20 other starts, and found 44 paths, repeats included. The choices were of these sorts: Al goes to a terminal F of the same Zr atom; Al goes to a terminal F that isn't bonded to that Zr atom; Al goes to a bridging F of the same Zr atom; Al goes to a bridging F that isn't bonded to that Zr atom. 3 of the lowest paths were then tried in DFT. The record gives one that runs downhill from the gas if there is one, and otherwise the lowest, preferring those without side reactions. Each saddle has a negative curvature in DFT, and was followed down on both sides. A lower path, or another reaction altogether, may exist. Any barrier between the gas and the path's start wasn't searched for in DFT. Where a path's products lie above its saddle, it was ranked mostly by their energy in the potential. The potential also searched for deeper bound states, from about 30 starts in which the ligand had already passed.", "zero_point_terms": "They are harmonic, from the vibrations of 11 atoms at and around the reacting bonds, with all the others held.", "warnings": "The optimiser's points go through the program's interface for dynamics, which can warn of a trajectory's energy whenever the search jumps to an unrelated structure. A real change of electronic state at a given structure shows against its single point, and is then listed as a doubt."}, "known_errors": ["This sort missed our check against the temperatures at which chlorosilanes begin to exchange Cl for F on fluoride powders, which tests only an order. Over 14 cases, the path's highest point over the free reagent in r²SCAN+rVV10 put 16 of 22 like pairs (73%) in the measured order, where the mark was 75% and chance gives 50%. No other reagent or sort of surface was tested. Si(CH₃)₄, which doesn't react, lay above SiCl₄ on 5 of the 5 fluorides that have both values, where the mark was 5 of 6. No single step's measured barrier was found.", "A search with twice the effort and another seed led DFT to a highest saddle or a product over 0.1 eV lower in 8 of 28 repeated cases (by up to 1.19 eV), and to another sort of outcome in 3. On bare oxides alone, it found a lower one in 4 of 7. A finer k-mesh changed 14 cases' energies by 0.003 eV on average (0.4% of their mean size), and by at most 0.01.", "Molecules and crystals passed our check of the changes between like cases, against measured or tabulated enthalpies, which include the vibrations that these energies lack. r²SCAN+rVV10's mean errors, with their shares of the enthalpies' mean size, were 0.17 eV (5%) for 19 sublimations of halides, 0.10 eV (9%) for 13 gaseous dimers and adducts, 0.31 eV (33%) for 9 gas reactions that each exchange two to four F for Cl (half of it from InF₃ alone) and 0.33 eV (35%) for 4 reactions that form gaseous acetylacetonates. In the first two groups its values mostly lie above the enthalpies. On r²SCAN+rVV10's structures the four shares were 4, 8, 50 and 52% in HSE06-D3(BJ); 11, 10, 39 and 46% in rev-vdW-DF2; 43, 42, 41 and 53% in RPBE; 4, 5, 35 and 24% in ωB97M-V.", "Energies are electronic ones, extrapolated to no smearing, with no zero-point, thermal or entropy terms and no spin–orbit coupling. They hold for this slab and coverage, and the slab's size wasn't varied for this case."], "doubts": ["Some of these results are doubtful; see the notes after them."], "reacting_bonds": {"site_and_mechanism": "Al goes to a bridging F that isn't bonded to that Zr atom", "bonds_to_form": ["Cl134–Zr112", "Al133–F126"], "bonds_to_break": ["Al133–Cl134"], "bonds_free_to_break_or_stay": ["F126–Zr105", "F126–Zr108"]}, "outcome": "One saddle was found on the path. This path's largest rise is from the path's end to the products apart. Off this path, a larger rise is the leaving molecule's desorption (with any later settling of the surface), after the exchange, from the most strongly bound state that a separate search found.", "values": [{"quantity": "barrier", "definition": "The energy of the saddle less that of the adsorbed complex. The path itself starts 0.25 eV above the latter, and no barrier between those two was calculated.", "eV": {"r²SCAN+rVV10": 0.5, "HSE06-D3(BJ)": 0.57, "rev-vdW-DF2": 0.46, "RPBE": 0.26, "ωB97M-V": 0.54}, "agreement": "The slab's 4 methods with dispersion span 0.11 eV, or 22% of r²SCAN+rVV10's value.", "zero_point_term_to_add_eV": {"r²SCAN+rVV10": -0.01}}, {"quantity": "saddle's energy from the gas", "definition": "The energy of the saddle less that of the reactants apart. It's negative where the saddle lies below the gas's level.", "eV": {"r²SCAN+rVV10": -0.92, "HSE06-D3(BJ)": -1.01, "rev-vdW-DF2": -0.68, "RPBE": 0.24, "ωB97M-V": -0.91}, "agreement": "The slab's 4 methods with dispersion agree on the sign, and span 0.33 eV, or 36% of r²SCAN+rVV10's value. RPBE, without dispersion, has the opposite sign to r²SCAN+rVV10.", "zero_point_term_to_add_eV": {"r²SCAN+rVV10": 0.03}}, {"quantity": "reverse barrier", "definition": "The energy of the saddle less that of the path's end.", "eV": {"r²SCAN+rVV10": 0.55, "HSE06-D3(BJ)": 0.53, "rev-vdW-DF2": 0.44, "RPBE": 0.06, "ωB97M-V": 0.55}, "agreement": "The slab's 4 methods with dispersion span 0.11 eV, or 20% of r²SCAN+rVV10's value.", "zero_point_term_to_add_eV": {"r²SCAN+rVV10": -0.02}}, {"quantity": "largest rise", "definition": "Each method's own largest rise from one state to a later one, between the reactants and the products, among the path's states that it calculated. In r²SCAN+rVV10 it's from the path's end to the products apart.", "eV": {"r²SCAN+rVV10": 1.63, "HSE06-D3(BJ)": 1.69, "rev-vdW-DF2": 1.28, "RPBE": 0.34, "ωB97M-V": 1.62}, "agreement": "The slab's 4 methods with dispersion span 0.41 eV, or 25% of r²SCAN+rVV10's value.", "zero_point_term_to_add_eV": {"r²SCAN+rVV10": -0.06}}, {"quantity": "adsorption energy", "definition": "The energy of the adsorbed complex less that of the reactants apart. It's negative where the gas binds. That state is a chemically bound adduct, with Al133–F128 formed. Only places near the reacting sites were searched.", "eV": {"r²SCAN+rVV10": -1.42, "HSE06-D3(BJ)": -1.58, "rev-vdW-DF2": -1.14, "RPBE": -0.03, "ωB97M-V": -1.45}, "agreement": "The slab's 4 methods with dispersion agree on the sign, and span 0.44 eV, or 31% of r²SCAN+rVV10's value.", "zero_point_term_to_add_eV": {"r²SCAN+rVV10": 0.05}}, {"quantity": "reaction energy", "definition": "The energy of the products apart less that of the reactants apart. It's negative where the step releases energy. The surface after was relaxed from this path's end, and may not be in its lowest form.", "eV": {"r²SCAN+rVV10": 0.16, "HSE06-D3(BJ)": 0.11, "rev-vdW-DF2": 0.14, "RPBE": 0.32, "ωB97M-V": 0.16}, "agreement": "The slab's 4 methods with dispersion agree on the sign, and span 0.05 eV, or 31% of r²SCAN+rVV10's value. RPBE, without dispersion, has the same sign as r²SCAN+rVV10.", "zero_point_term_to_add_eV": {"r²SCAN+rVV10": 0.0}}, {"quantity": "reaction energy before anything leaves", "definition": "The energy of the path's end less that of the reactants apart.", "eV": {"r²SCAN+rVV10": -1.47, "HSE06-D3(BJ)": -1.54, "rev-vdW-DF2": -1.11, "RPBE": 0.18, "ωB97M-V": -1.46}, "agreement": "The slab's 4 methods with dispersion agree on the sign, and span 0.43 eV, or 29% of r²SCAN+rVV10's value. RPBE, without dispersion, has the opposite sign to r²SCAN+rVV10.", "zero_point_term_to_add_eV": {"r²SCAN+rVV10": 0.05}}, {"quantity": "desorption energy of what leaves", "definition": "The energy of the products apart less that of the path's end. It includes the surface's relaxation afterwards, and no barrier to it was searched for.", "eV": {"r²SCAN+rVV10": 1.63, "HSE06-D3(BJ)": 1.65, "rev-vdW-DF2": 1.25, "RPBE": 0.14, "ωB97M-V": 1.62}, "agreement": "The slab's 4 methods with dispersion agree on the sign, and span 0.40 eV, or 25% of r²SCAN+rVV10's value. RPBE, without dispersion, has the same sign as r²SCAN+rVV10.", "zero_point_term_to_add_eV": {"r²SCAN+rVV10": -0.06}}, {"quantity": "energy of the deepest bound state that a separate search found", "definition": "From the reactants apart. The potential proposed it, and DFT relaxed it. The way into it wasn't calculated. In it the exchange is done, and the molecule that is to leave is still adsorbed. It has the bonds Zr103–F126 2.16, Zr112–Cl134 2.34, F126–Al133 1.78, F128–Al133 1.82, Al133–Cl135 2.09 and Al133–C136 1.92 Å.", "eV": {"r²SCAN+rVV10": -1.77, "HSE06-D3(BJ)": -1.89, "rev-vdW-DF2": -1.44, "RPBE": -0.19, "ωB97M-V": -1.78}, "agreement": "The slab's 4 methods with dispersion agree on the sign, and span 0.45 eV, or 25% of r²SCAN+rVV10's value. RPBE, without dispersion, has the same sign as r²SCAN+rVV10."}, {"quantity": "rise from that state", "definition": "The energy of the leaving gas and the surface after the step, less that state's. It is the leaving molecule's desorption (with any later settling of the surface), after the exchange, from the most strongly bound state that a separate search found. It matters only if the molecule reaches that state. The other values count from the path's own states.", "eV": {"r²SCAN+rVV10": 1.93, "HSE06-D3(BJ)": 2.0, "rev-vdW-DF2": 1.57, "RPBE": 0.51, "ωB97M-V": 1.94}, "agreement": "The slab's 4 methods with dispersion span 0.43 eV, or 22% of r²SCAN+rVV10's value."}], "rate_constants": {"about": "log₁₀ of rates in s⁻¹ over one saddle at one site, by harmonic transition-state theory. Each takes its method's energies, and r²SCAN+rVV10's quantum vibrations of the atoms that the zero-point terms cover, with those under 50 cm⁻¹ raised to that. The spread is that of the methods with dispersion. It isn't the whole error, since tunnelling, other paths, anharmonic motion and the other atoms' entropy are left out. None is given where a barrier is too low for the theory, or from a molecule that the method binds by under 3kT. They haven't been checked against measurements, and aren't rates of growth or etching.", "tables": [{"of": "From the gas over the saddle. It's for a free site and an ideal gas at 1 Torr, and holds while adsorbed molecules mostly desorb again. None is given where they would mostly fill the site. The products lie above this saddle, so the whole step can be far slower.", "rates": [{"celsius": 350, "log10_per_second": {"r²SCAN+rVV10": null, "HSE06-D3(BJ)": null, "rev-vdW-DF2": 4.3, "RPBE": -3.1, "ωB97M-V": null}}]}, {"of": "From the adsorbed complex over the saddle. The molecule can desorb instead, so this doesn't rank gases by how readily they react. The products lie above this saddle, so the whole step can be far slower.", "rates": [{"celsius": 150, "log10_per_second": {"r²SCAN+rVV10": 6.4, "HSE06-D3(BJ)": 5.5, "rev-vdW-DF2": 6.8, "RPBE": null, "ωB97M-V": 6.0}, "spread_in_decades": 1.3}, {"celsius": 250, "log10_per_second": {"r²SCAN+rVV10": 7.5, "HSE06-D3(BJ)": 6.8, "rev-vdW-DF2": 7.9, "RPBE": null, "ωB97M-V": 7.2}, "spread_in_decades": 1.1}, {"celsius": 350, "log10_per_second": {"r²SCAN+rVV10": 8.3, "HSE06-D3(BJ)": 7.7, "rev-vdW-DF2": 8.6, "RPBE": null, "ωB97M-V": 8.0}, "spread_in_decades": 0.9}]}, {"of": "Backwards from the path's end over the saddle. The molecule can desorb instead, so this doesn't rank gases by how readily they react.", "rates": [{"celsius": 150, "log10_per_second": {"r²SCAN+rVV10": 6.2, "HSE06-D3(BJ)": 6.3, "rev-vdW-DF2": 7.5, "RPBE": null, "ωB97M-V": 6.1}, "spread_in_decades": 1.4}, {"celsius": 250, "log10_per_second": {"r²SCAN+rVV10": 7.4, "HSE06-D3(BJ)": 7.5, "rev-vdW-DF2": 8.4, "RPBE": null, "ωB97M-V": 7.4}, "spread_in_decades": 1.0}, {"celsius": 350, "log10_per_second": {"r²SCAN+rVV10": 8.2, "HSE06-D3(BJ)": 8.3, "rev-vdW-DF2": 9.1, "RPBE": null, "ωB97M-V": 8.2}, "spread_in_decades": 0.9}]}]}, "notes": ["The bond Al133–F126 is already made at the path's start, so the reagent is chemically bound there, and any barrier to that bond's forming is unknown."], "states": {"about": "All of these are r²SCAN+rVV10's, unless a key names another method. An atom's number is its place in the cell, and a bonded neighbour is any atom within about 1.3 times the sum of the covalent radii, which at a saddle can be a mere contact. Energies count from the surface before the step, with any arriving gas far away. An imaginary wavenumber is from DFT's curvature along a direction that the optimiser's model gave, so its size is a lower limit. Stiff vibrations are the harmonic ones above 1300 cm⁻¹, of the atoms around the reacting bonds alone. A slab's gap and edges are those of the whole thin slab at its k-points, surface states and underside included, so they aren't the material's own. Where a molecule has no bound empty level, its LUMO is a state of its box. The dipole is the whole cell's, and is positive where its positive end is on top.", "in_order": [{"state": "the surface before the step", "is": "a minimum", "lengths_Å": {"F126–Zr105": 2.01, "F126–Zr108": 2.37}, "bonded_neighbours_Å": {"Zr105": "O110 1.97, O84 1.99, O92 2.24, F126 2.01, F117 2.07, F96 2.16, F102 2.36", "Zr108": "F129 1.89, F123 2.05, F102 2.20, F96 2.29, F126 2.37, O111 2.16, O93 2.22, O81 2.45, O90 2.56", "Zr112": "F131 1.89, F102 2.20, F118 2.23, F121 2.33, F117 2.41, O109 2.03, O88 2.17, O86 2.19", "F126": "Zr105 2.01, Zr108 2.37"}, "bader_charges_e": {"Zr105": 2.74, "Zr108": 2.78, "Zr112": 2.78, "F126": -0.72}, "gap_eV": {"r²SCAN+rVV10": 4.72, "HSE06-D3(BJ)": 5.87}, "band_edges_from_the_vacuum_eV": {"r²SCAN+rVV10": {"highest_filled": -9.63, "lowest_empty": -4.91}, "HSE06-D3(BJ)": {"highest_filled": -10.51, "lowest_empty": -4.64}}, "dipole_e_Å": 0.02}, {"state": "the arriving gas", "is": "a molecule of AlCH₃Cl₂", "lengths_Å": {"Al133–Cl134": 2.09}, "stiff_vibrations_per_cm": [1441, 1443, 3030, 3098, 3125], "bonded_neighbours_Å": {"Al133": "C136 1.92, Cl135 2.09, Cl134 2.09", "Cl134": "Al133 2.09"}, "bader_charges_e": {"Al133": 2.39, "Cl134": -0.83}, "homo_lumo_gap_eV": {"r²SCAN+rVV10": 6.51, "HSE06-D3(BJ)": 7.2}}, {"state": "the adsorbed complex", "is": "a minimum off the path, the lowest that was found with the gas whole, which may lie at another site", "energy_eV": -1.42, "lengths_Å": {"Al133–Cl134": 2.25, "Al133–F128": 1.82, "Cl134–Zr103": 2.74}, "stiff_vibrations_per_cm": [1444, 1447, 3028, 3106, 3110], "bonded_neighbours_Å": {"Zr103": "O109 1.97, O82 2.07, O91 2.34, F124 2.06, F115 2.07, F94 2.14, F100 2.41, Cl134 2.74", "F128": "Al133 1.82, Zr107 2.08", "Al133": "F128 1.82, C136 1.92, Cl135 2.10, Cl134 2.25", "Cl134": "Al133 2.25, Zr103 2.74"}, "bader_charges_e": {"Zr103": 2.74, "F128": -0.83, "Al133": 2.46, "Cl134": -0.76, "sum over the atoms from the gas": 0.15}, "gap_eV": {"r²SCAN+rVV10": 2.52, "HSE06-D3(BJ)": 3.45}, "dipole_e_Å": -0.19, "other_bonds_since_the_reactants": "Zr103–Cl134 and F128–Al133 formed, and Zr107–F125 parted"}, {"state": "the path's start", "is": "a minimum", "energy_eV": -1.17, "lengths_Å": {"Cl134–Zr112": 2.6, "Al133–F126": 1.81, "Al133–Cl134": 2.32, "F126–Zr105": 2.12, "F126–Zr108": 3.6}, "other_bonds_since_the_reactants": "Zr104–F129 and Zr108–F131 formed, and O81–Zr108, O90–Zr108 and Zr112–F131 parted"}, {"state": "the saddle", "is": "a saddle", "energy_eV": -0.92, "lengths_Å": {"Cl134–Zr112": 2.51, "Al133–F126": 1.83, "Al133–Cl134": 2.53, "F126–Zr105": 2.09, "F126–Zr108": 3.39}, "angles_deg": {"Al133–Cl134–Zr112": 115, "Cl134–Al133–F126": 102, "Zr105–F126–Al133": 151, "Zr108–F126–Al133": 91}, "imaginary_wavenumber_per_cm": 53, "stiff_vibrations_per_cm": [1441, 1448, 3012, 3094, 3101], "bonded_neighbours_Å": {"Zr105": "O110 1.98, O84 1.99, O92 2.18, F126 2.09, F117 2.09, F96 2.15, F102 2.39", "Zr108": "F131 1.97, F123 2.02, F129 2.06, F102 2.18, F96 2.37, O93 2.14, O111 2.14", "Zr112": "O109 2.00, O86 2.11, O88 2.11, F118 2.22, F102 2.22, F121 2.36, F117 2.37, Cl134 2.51", "F126": "Al133 1.83, Zr105 2.09", "Al133": "F126 1.83, F131 2.07, C136 1.94, Cl135 2.11, Cl134 2.53", "Cl134": "Zr112 2.51, Al133 2.53"}, "bader_charges_e": {"Zr105": 2.75, "Zr108": 2.81, "Zr112": 2.72, "F126": -0.83, "Al133": 2.47, "Cl134": -0.68}, "gap_eV": {"r²SCAN+rVV10": 2.39, "HSE06-D3(BJ)": 3.3}, "dipole_e_Å": -0.15, "other_bonds_since_the_reactants": "Zr104–F129, Zr108–F131 and F131–Al133 formed, and O81–Zr108, O90–Zr108 and Zr112–F131 parted"}, {"state": "the path's end", "is": "a minimum", "energy_eV": -1.47, "lengths_Å": {"Cl134–Zr112": 2.38, "Al133–F126": 1.8, "Al133–Cl134": 3.51, "F126–Zr105": 2.12, "F126–Zr108": 3.87}, "stiff_vibrations_per_cm": [1445, 1449, 3034, 3108, 3113], "bonded_neighbours_Å": {"Zr105": "O110 1.97, O84 2.01, O92 2.15, F117 2.07, F126 2.12, F96 2.14, F102 2.36", "Zr108": "F123 2.07, F131 2.14, F129 2.19, F96 2.26, F102 2.28, O111 2.08, O93 2.14, O90 2.40, O81 2.44", "Zr112": "O109 2.02, O86 2.15, O88 2.15, F118 2.22, F102 2.22, F117 2.35, F121 2.45, Cl134 2.38", "F126": "Al133 1.80, Zr105 2.12", "Al133": "F131 1.79, F126 1.80, C136 1.92, Cl135 2.11", "Cl134": "Zr112 2.38"}, "bader_charges_e": {"Zr105": 2.76, "Zr108": 2.79, "Zr112": 2.69, "F126": -0.84, "Al133": 2.49, "Cl134": -0.57}, "gap_eV": {"r²SCAN+rVV10": 2.89, "HSE06-D3(BJ)": 3.82}, "dipole_e_Å": -0.01, "other_bonds_since_the_reactants": "Zr104–F129, Zr108–F131 and F131–Al133 formed, and Zr112–F131 parted"}, {"state": "the surface after the step", "is": "a minimum", "lengths_Å": {"Cl134–Zr112": 2.36}, "bonded_neighbours_Å": {"Zr105": "O110 1.97, O84 1.99, O92 2.24, F131 2.01, F117 2.07, F96 2.15, F102 2.37", "Zr108": "F129 1.90, F123 2.06, F102 2.20, F96 2.29, F131 2.37, O111 2.16, O93 2.23, O81 2.45, O90 2.55", "Zr112": "O109 2.02, O88 2.17, O86 2.20, F102 2.20, F118 2.23, F121 2.38, F117 2.39, Cl134 2.36", "Cl134": "Zr112 2.36"}, "bader_charges_e": {"Zr105": 2.74, "Zr108": 2.78, "Zr112": 2.69, "Cl134": -0.55}, "gap_eV": {"r²SCAN+rVV10": 3.66, "HSE06-D3(BJ)": 4.62}, "band_edges_from_the_vacuum_eV": {"r²SCAN+rVV10": {"highest_filled": -8.61, "lowest_empty": -4.95}, "HSE06-D3(BJ)": {"highest_filled": -9.29, "lowest_empty": -4.67}}, "dipole_e_Å": 0.0, "other_bonds_since_the_reactants": "Zr105–F131 and Zr108–F131 formed, and Zr112–F131 parted"}, {"state": "the leaving gas", "is": "a molecule of AlCH₃ClF", "lengths_Å": {"Al133–F126": 1.64}, "stiff_vibrations_per_cm": [1444, 1446, 3031, 3099, 3122], "bonded_neighbours_Å": {"F126": "Al133 1.64", "Al133": "F126 1.64, C136 1.92, Cl135 2.09"}, "bader_charges_e": {"F126": -0.89, "Al133": 2.44}, "homo_lumo_gap_eV": {"r²SCAN+rVV10": 6.9, "HSE06-D3(BJ)": 7.41}}]}, "structures": {"about": "Positions in Å of the reacting groups and the atoms that hold them, with the vacuum along +z. The minima and saddles are r²SCAN+rVV10's. The slab is periodic in its plane, so two bonded atoms may be printed a cell apart.", "the path's start": "O84 -1.06 6.67 12.75; O92 -3.19 7.40 13.91; F96 0.97 7.33 14.68; F102 0.01 5.06 14.75; Zr105 -1.16 7.14 14.68; Zr108 2.10 5.35 15.35; O110 -1.67 9.00 15.11; Zr112 -1.43 3.40 15.03; F117 -2.32 5.52 15.34; F126 -0.83 6.89 16.76; F131 1.24 5.28 17.02; Al133 -1.38 6.07 18.28; Cl134 -1.26 3.86 17.58; Cl135 0.09 6.37 19.73; C136 -3.24 6.45 18.61; H137 -3.91 6.14 17.81; H138 -3.55 5.91 19.52; H139 -3.41 7.51 18.79", "the saddle": "O84 -1.06 6.67 12.73; O92 -3.19 7.39 13.90; F96 0.99 7.30 14.56; F102 -0.01 5.05 14.68; Zr105 -1.16 7.15 14.66; Zr108 2.07 5.33 15.29; O110 -1.68 9.00 15.11; Zr112 -1.43 3.39 15.06; F117 -2.31 5.56 15.38; F126 -0.54 7.00 16.64; F131 1.06 5.21 16.97; Al133 -0.38 6.05 18.20; Cl134 -1.28 3.78 17.54; Cl135 1.23 6.61 19.44; C136 -2.10 6.43 19.01; H137 -2.94 6.30 18.33; H138 -2.28 5.79 19.88; H139 -2.10 7.46 19.37", "the path's end": "O84 -1.06 6.70 12.75; O92 -3.21 7.37 13.91; F96 0.89 7.44 14.72; F102 -0.03 5.09 14.64; Zr105 -1.22 7.12 14.71; Zr108 2.19 5.59 14.81; O110 -1.66 9.01 15.05; Zr112 -1.41 3.41 15.08; F117 -2.35 5.54 15.40; F126 -0.81 7.06 16.78; F131 1.20 5.62 16.71; Al133 0.45 6.62 17.99; Cl134 -1.34 3.65 17.44; Cl135 1.64 8.34 18.20; C136 -0.16 5.76 19.60; H137 -1.24 5.64 19.63; H138 0.28 4.76 19.72; H139 0.14 6.36 20.46", "the deeper bound state": "O81 1.66 5.66 12.37; O84 -1.18 6.61 12.67; O86 -0.24 2.69 13.39; O88 -3.04 3.76 13.65; O90 3.29 7.43 13.63; O92 -3.25 7.39 13.88; O93 2.40 3.70 13.90; F96 0.81 7.55 13.93; F102 -0.10 5.00 14.37; Zr103 -1.76 -0.34 14.79; Zr105 -1.17 7.07 14.62; Zr108 1.95 5.73 14.75; O109 -2.22 1.59 14.83; O110 -1.52 8.97 14.90; O111 4.02 5.30 14.99; Zr112 -1.39 3.42 15.14; F117 -2.36 5.54 15.39; F118 0.31 2.14 15.73; F121 -3.58 3.40 15.95; F123 2.67 7.24 15.93; F126 -2.49 -0.07 16.80; F128 -4.66 1.04 16.37; F129 1.82 4.56 16.25; F131 0.18 6.69 16.05; Al133 -3.88 0.31 17.84; Cl134 -1.04 3.92 17.40; Cl135 -3.41 1.92 19.09; C136 -4.71 -1.29 18.50; H137 -4.48 -2.18 17.91; H138 -4.36 -1.48 19.52; H139 -5.80 -1.20 18.54"}, "notes_on_the_results": {"doubts": ["At the path's start F129 has already moved 1.6 Å, and bonded to a new metal atom. That move's saddle wasn't sought, and may be the higher one.", "In the adsorbed complex, from which the barrier counts, the gas is bonded to Zr103 and F128 and not to the reacting site. In r²SCAN+rVV10 0.25 eV of that value is its move from there to the path's start."]}, "run_times": ["search for a molecule's low forms with the learned potential OrbMol-v2, 2 runs (7 atoms): 12 to 16 s each on 8 vCPUs (AMD EPYC).", "search for the step's paths with the learned potential PET-MAD and D3(BJ) (139 atoms): 11,347 s on 16 vCPUs (AMD EPYC).", "r²SCAN+rVV10 relaxation, with the learned potential PET-MAD choosing the steps, 13 runs (132 to 139 atoms): 41 to 311 s each on 16 vCPUs (AMD EPYC, Intel Xeon).", "r²SCAN+rVV10 single point, with a search for lower electronic states, 16 runs (132 to 139 atoms): 85 to 286 s each on 16 vCPUs (AMD EPYC, AMD EPYC 9755, Intel Xeon).", "r²SCAN+rVV10 relaxation of a molecule in the DFT code, with the learned potential PET-MAD choosing the steps, 3 runs (7 atoms): 19 to 66 s each on 8 vCPUs (AMD EPYC, Intel Xeon).", "r²SCAN+rVV10 single point of a molecule in the DFT code, with a search for lower electronic states, 5 runs (7 atoms): 25 to 97 s each on 8 vCPUs (AMD EPYC, Intel Xeon).", "r²SCAN+rVV10 search for saddles and their ends in the DFT code, with the learned potential PET-MAD choosing the steps (139 atoms): 895 s on 16 vCPUs (AMD EPYC).", "rev-vdW-DF2 single point of a molecule in the DFT code, with a search for lower electronic states, 4 runs (7 atoms): 22 to 76 s each on 8 vCPUs (AMD EPYC, Intel Xeon).", "RPBE single point of a molecule in the DFT code, with a search for lower electronic states, 4 runs (7 atoms): 15 to 33 s each on 8 vCPUs (AMD EPYC).", "HSE06-D3(BJ) single point of a molecule in the DFT code, with a search for lower electronic states, 4 runs (7 atoms): 30 to 104 s each on 8 vCPUs (AMD EPYC, Intel Xeon).", "ωB97M-V single point of a molecule in the DFT code, with a search for lower electronic states, 2 runs (7 atoms): 51 to 95 s each on 8 vCPUs (AMD EPYC).", "rev-vdW-DF2 single point, with a search for lower electronic states, 4 runs (132 to 139 atoms): 43 to 102 s each on 16 vCPUs (AMD EPYC, Intel Xeon).", "RPBE single point, with a search for lower electronic states, 4 runs (132 to 139 atoms): 34 to 98 s each on 16 vCPUs (AMD EPYC, Intel Xeon).", "HSE06-D3(BJ) single point, with a search for lower electronic states, 3 runs (132 atoms): 19 to 21 s each on one H200.", "ωB97M-V single point, with a search for lower electronic states, 3 runs (132 atoms): 42 to 47 s each on one H200.", "rev-vdW-DF2 single points on 4 structures in the DFT code, with a search for lower electronic states (139 atoms): 384 s on 16 vCPUs (AMD EPYC).", "RPBE single points on 4 structures in the DFT code, with a search for lower electronic states (139 atoms): 195 s on 16 vCPUs (AMD EPYC).", "HSE06-D3(BJ) single points on 4 structures in the DFT code, with a search for lower electronic states (139 atoms): 106 s on one H100.", "ωB97M-V single points on 4 structures in the DFT code, with a search for lower electronic states (139 atoms): 230 s on one H100.", "r²SCAN+rVV10 force constants by finite differences in the DFT code, 5 runs (132 to 139 atoms): 341 to 2,385 s each on 16 vCPUs (AMD EPYC, Intel Xeon).", "r²SCAN+rVV10 force constants by finite differences in the DFT code, 2 runs (7 atoms): 154 to 232 s each on 8 vCPUs (AMD EPYC).", "search for bound states with the learned potential PET-MAD and D3(BJ) (139 atoms): 385 s on 16 vCPUs (AMD EPYC).", "HSE06-D3(BJ) single point, with a search for lower electronic states (139 atoms): 24 s on one H100.", "ωB97M-V single point, with a search for lower electronic states (139 atoms): 62 s on one H100.", "search for low forms with the learned potential PET-MAD and D3(BJ) (132 atoms): 1,340 s on 16 vCPUs (Intel Xeon).", "r²SCAN+rVV10 relaxation of a molecule in the DFT code, with the learned potential OrbMol-v2 choosing the steps, 2 runs (7 atoms): 20 to 31 s each on 16 vCPUs (AMD EPYC).", "a run of the DFT code that needed more memory, 2 runs (7 atoms): 47 to 75 s each on 8 vCPUs (AMD EPYC).", "ωB97M-V single point of a molecule in the DFT code, with a search for lower electronic states, 2 runs (7 atoms): 16 to 18 s each on one H200."]}